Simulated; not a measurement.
{"material": "amorphous La₂Si₂O₇ on GaN", "family": "amorphous insulators on GaN and silicon carbide", "design": {"channel": "GaN", "host": "Si", "guest": "La", "share": 0.5, "nitrogen": 0}, "what": "one cell of amorphous La₂Si₂O₇", "formula": "La18O63Si18", "method": "Quenched from the melt with the learned potential PET-MAD, which also gave the vibrations, and relaxed with its cell in r²SCAN (our DFT code). The gap with vibrations is from one snapshot, so its difference from the gap at rest is noisy. A gap is at Γ. It passes over one filled level for every 20 anions, and up to as many empty ones that are spread over fewer than ten atoms. The optical permittivity is from r²SCAN in VASP.", "check_against_measurements": {"summary": "Barriers for holes were compared with 18 photoemission values from three groups, mostly of simple oxides on GaN. A change of insulator within one group's values was 0.63 eV off, against 1.03 eV for predicting no change, but among the metal oxides alone it was hardly better than predicting no change. Barriers for electrons failed the same check (1.6 eV off, no better than no change), and oxynitrides, the interface's own dipole and the other properties are unchecked.", "properties": {"barrier for holes": {"bar": "missed, with an error in a change of 0.63 eV, where 0.5 was allowed and predicting no change gives 1.03", "least_change_taken_as_resolved": "0.65 eV"}}, "failed": {"barrier for electrons": "an error in a change of 1.63 eV, against a bar of 0.50 and 1.60 for predicting no change"}}, "known_limit": "Against 12 measured cases on GaN and SiC, ten of this method's conduction edges were within about 0.8 eV, as often high as low. MgO's was about 3 eV too low, and that of an oxide of Al and Ti 1.5 eV too high. So a change in the barrier for electrons between insulators was no better than predicting none.", "caveats": ["By our own rule, a cell is partly crystallised if its cations' strongest Bragg peak is over half a perfect crystal's. Glassy ones have 0.15 to 0.4 of it, and some lie between.", "The hybrid's gaps of these glasses can miss those of real films by about 2 eV either way. Silica's is 9.9 eV against a measured 8.9 (Afanas'ev and Stesmans, 2000), and MgO's barriers on GaN are 2.3 eV for holes and 0.1 for electrons, against a measured 1.2 and 2.8 (Supardan and colleagues, 2019)."], "quench_ps": 13.8, "partly_crystallised": false, "density_g_cm3": 4.462, "optical_permittivity_zz": 3.217, "gap_ev": {"r2scan": 4.658, "hse06": 5.795, "dielectric_dependent_pbe0": 7.106, "dielectric_dependent_pbe0_with_vibrations": 6.799}, "cations": {"La": {"anions_around": 6.889, "median_bond_angstrom": 2.502}, "Si": {"anions_around": 4.0, "median_bond_angstrom": 1.63}}, "largest_force_left_ev_angstrom": 0.048, "structure_from_learned_potential": {"lattice_angstrom": [[11.426, 0.0, 0.0], [0.0, 11.426, 0.0], [0.0, 0.0, 11.426]], "sites_fractional": [["O", 0.1723, 0.0401, 0.7011], ["La", 0.0315, 0.7813, 0.1596], ["La", 0.1152, 0.0578, 0.3591], ["La", 0.2355, 0.6507, 0.8811], ["O", 0.104, 0.5044, 0.87], ["O", 0.2057, 0.4284, 0.6009], ["O", 0.9279, 0.7367, 0.8555], ["La", 0.06, 0.4595, 0.065], ["La", 0.6566, 0.6852, 0.1646], ["Si", 0.6493, 0.1007, 0.0007], ["O", 0.614, 0.9623, 0.987], ["O", 0.7158, 0.5388, 0.294], ["La", 0.4982, 0.0663, 0.2847], ["Si", 0.2888, 0.8558, 0.4501], ["O", 0.7557, 0.3192, 0.8042], ["O", 0.5952, 0.1698, 0.8833], ["O", 0.9939, 0.0792, 0.5677], ["O", 0.4086, 0.0005, 0.0874], ["Si", 0.1369, 0.9006, 0.6743], ["O", 0.8009, 0.348, 0.3696], ["Si", 0.509, 0.903, 0.0661], ["La", 0.0192, 0.4531, 0.6933], ["O", 0.7911, 0.1117, 0.9936], ["O", 0.4059, 0.6382, 0.7814], ["O", 0.9698, 0.6587, 0.6344], ["Si", 0.2736, 0.3134, 0.5516], ["O", 0.0966, 0.045, 0.9501], ["Si", 0.8385, 0.4677, 0.2963], ["O", 0.2028, 0.7934, 0.0354], ["La", 0.1455, 0.4863, 0.3757], ["O", 0.1592, 0.3399, 0.2235], ["O", 0.2826, 0.5336, 0.0541], ["Si", 0.8894, 0.2704, 0.4519], ["O", 0.5802, 0.7341, 0.5829], ["O", 0.5509, 0.8681, 0.1973], ["O", 0.0549, 0.237, 0.7336], ["O", 0.3599, 0.7447, 0.4998], ["La", 0.2836, 0.9526, 0.929], ["O", 0.8461, 0.5186, 0.8628], ["O", 0.3642, 0.2637, 0.6483], ["O", 0.4347, 0.4116, 0.932], ["O", 0.4947, 0.5386, 0.134], ["Si", 0.0962, 0.1483, 0.6333], ["O", 0.6094, 0.0542, 0.5269], ["O", 0.8853, 0.4082, 0.1764], ["O", 0.7821, 0.826, 0.4201], ["La", 0.4454, 0.4475, 0.7328], ["O", 0.9939, 0.8865, 0.6933], ["O", 0.7174, 0.6912, 0.9563], ["La", 0.9332, 0.1183, 0.8507], ["O", 0.9847, 0.3438, 0.5192], ["O", 0.0474, 0.0833, 0.1692], ["Si", 0.6398, 0.1938, 0.5203], ["O", 0.999, 0.2423, 0.0129], ["O", 0.1859, 0.1957, 0.5331], ["O", 0.7895, 0.7952, 0.6761], ["O", 0.9701, 0.9136, 0.3281], ["O", 0.4773, 0.5359, 0.5347], ["O", 0.5986, 0.2394, 0.6555], ["La", 0.4859, 0.4463, 0.3438], ["O", 0.7626, 0.024, 0.3029], ["O", 0.6272, 0.5258, 0.7782], ["O", 0.925, 0.6286, 0.0523], ["O", 0.3837, 0.3436, 0.1547], ["O", 0.8054, 0.4753, 0.6415], ["Si", 0.8288, 0.8985, 0.3042], ["Si", 0.4863, 0.6738, 0.4948], ["Si", 0.2701, 0.2599, 0.1843], ["Si", 0.9215, 0.7615, 0.7159], ["O", 0.3186, 0.5565, 0.3249], ["La", 0.8407, 0.1915, 0.1859], ["Si", 0.4034, 0.4559, 0.0596], ["O", 0.304, 0.1519, 0.2689], ["La", 0.5636, 0.754, 0.7978], ["O", 0.5685, 0.2467, 0.4136], ["La", 0.8072, 0.9772, 0.5599], ["O", 0.6169, 0.1525, 0.1282], ["La", 0.4237, 0.0608, 0.6371], ["O", 0.1153, 0.6147, 0.2104], ["O", 0.4337, 0.939, 0.7797], ["La", 0.328, 0.6954, 0.194], ["O", 0.3194, 0.3443, 0.4241], ["O", 0.4615, 0.7887, 0.9972], ["O", 0.2267, 0.2001, 0.0581], ["O", 0.7591, 0.0932, 0.7401], ["O", 0.7835, 0.2008, 0.525], ["O", 0.1986, 0.8256, 0.7722], ["Si", 0.6774, 0.2038, 0.7719], ["O", 0.1752, 0.8789, 0.5394], ["O", 0.3662, 0.9758, 0.4553], ["O", 0.9508, 0.1831, 0.3594], ["Si", 0.0956, 0.1445, 0.0523], ["Si", 0.7502, 0.4623, 0.7701], ["La", 0.7711, 0.6404, 0.5091], ["O", 0.8193, 0.8169, 0.1889], ["O", 0.2318, 0.846, 0.3211], ["O", 0.5331, 0.6701, 0.36], ["O", 0.9257, 0.5471, 0.3743], ["Si", 0.8486, 0.6454, 0.9356]]}, "structure_after_r2scan": {"lattice_angstrom": [[11.584, 0.043, 0.113], [0.043, 11.198, -0.074], [0.113, -0.074, 11.516]], "sites_fractional": [["O", 0.181, 0.0447, 0.6931], ["La", 0.0259, 0.7876, 0.1568], ["La", 0.1144, 0.0512, 0.3597], ["La", 0.2036, 0.6437, 0.8643], ["O", 0.1029, 0.4688, 0.8727], ["O", 0.2016, 0.4295, 0.6104], ["O", 0.8699, 0.7649, 0.8403], ["La", 0.064, 0.4511, 0.0659], ["La", 0.6431, 0.6915, 0.1707], ["Si", 0.6487, 0.1064, 0.995], ["O", 0.6087, 0.9661, 0.9877], ["O", 0.7139, 0.5429, 0.286], ["La", 0.4944, 0.0798, 0.2885], ["Si", 0.2905, 0.8547, 0.4547], ["O", 0.7621, 0.3269, 0.7901], ["O", 0.606, 0.1723, 0.8738], ["O", 0.0041, 0.0685, 0.5529], ["O", 0.4072, 0.0093, 0.0952], ["Si", 0.1476, 0.9022, 0.6775], ["O", 0.8053, 0.3536, 0.3582], ["Si", 0.5098, 0.9131, 0.0767], ["La", 0.0117, 0.4398, 0.6995], ["O", 0.7893, 0.1079, 0.988], ["O", 0.3932, 0.6265, 0.806], ["O", 0.0349, 0.6582, 0.7058], ["Si", 0.2712, 0.3153, 0.5545], ["O", 0.1087, 0.042, 0.9417], ["Si", 0.8385, 0.4761, 0.2858], ["O", 0.1982, 0.7878, 0.0254], ["La", 0.1424, 0.4947, 0.3807], ["O", 0.1568, 0.3438, 0.2328], ["O", 0.2799, 0.5208, 0.0454], ["Si", 0.8921, 0.2753, 0.4394], ["O", 0.5743, 0.7358, 0.6082], ["O", 0.5545, 0.8858, 0.2065], ["O", 0.0359, 0.2231, 0.7291], ["O", 0.3622, 0.7476, 0.5129], ["La", 0.2924, 0.9488, 0.934], ["O", 0.843, 0.5275, 0.8567], ["O", 0.3632, 0.2593, 0.644], ["O", 0.4498, 0.3941, 0.943], ["O", 0.4832, 0.5407, 0.1393], ["Si", 0.0948, 0.1435, 0.6274], ["O", 0.616, 0.0547, 0.5189], ["O", 0.8815, 0.42, 0.1628], ["O", 0.7505, 0.8299, 0.398], ["La", 0.4447, 0.4348, 0.7478], ["O", 0.0086, 0.8947, 0.7153], ["O", 0.7124, 0.6798, 0.9785], ["La", 0.9362, 0.0905, 0.8534], ["O", 0.9819, 0.3522, 0.5092], ["O", 0.0675, 0.041, 0.1635], ["Si", 0.6451, 0.1966, 0.5154], ["O", 0.9942, 0.2217, 0.0328], ["O", 0.1793, 0.2032, 0.531], ["O", 0.8483, 0.7782, 0.6144], ["O", 0.9506, 0.9114, 0.3371], ["O", 0.4676, 0.5331, 0.5541], ["O", 0.6058, 0.2403, 0.6523], ["La", 0.4753, 0.4531, 0.351], ["O", 0.7596, 0.034, 0.2883], ["O", 0.6228, 0.5276, 0.7815], ["O", 0.9484, 0.6468, 0.0198], ["O", 0.3798, 0.3395, 0.1624], ["O", 0.8047, 0.4992, 0.6378], ["Si", 0.8156, 0.9013, 0.2923], ["Si", 0.4841, 0.673, 0.5194], ["Si", 0.2648, 0.259, 0.1918], ["Si", 0.9405, 0.7624, 0.7161], ["O", 0.3136, 0.5691, 0.3314], ["La", 0.8304, 0.198, 0.1784], ["Si", 0.4023, 0.4483, 0.0624], ["O", 0.2967, 0.1508, 0.2765], ["La", 0.5503, 0.7419, 0.8199], ["O", 0.5729, 0.2551, 0.4141], ["La", 0.8197, 0.9758, 0.538], ["O", 0.6154, 0.1645, 0.1204], ["La", 0.4357, 0.0536, 0.6404], ["O", 0.1135, 0.6162, 0.2065], ["O", 0.4428, 0.9376, 0.7894], ["La", 0.3126, 0.6907, 0.1785], ["O", 0.3165, 0.35, 0.428], ["O", 0.465, 0.7896, 0.0189], ["O", 0.2205, 0.1992, 0.0672], ["O", 0.772, 0.0929, 0.7291], ["O", 0.7873, 0.2055, 0.514], ["O", 0.22, 0.8317, 0.7691], ["Si", 0.6896, 0.2054, 0.763], ["O", 0.1726, 0.871, 0.5407], ["O", 0.364, 0.9785, 0.4616], ["O", 0.9527, 0.184, 0.3466], ["Si", 0.0983, 0.1277, 0.0571], ["Si", 0.749, 0.4734, 0.764], ["La", 0.7482, 0.6422, 0.4887], ["O", 0.8176, 0.8194, 0.1754], ["O", 0.2375, 0.8428, 0.3265], ["O", 0.5471, 0.6627, 0.391], ["O", 0.9212, 0.5588, 0.3631], ["Si", 0.8423, 0.6549, 0.9319]]}, "run_times": ["r²SCAN and HSE06 on the channel's crystal in our DFT code (4 atoms): 11 s on 16 vCPUs (Intel Xeon).", "melt, quench and vibrations of the glass with PET-MAD, 6 runs (99 atoms): 2,179 to 2,580 s each on 4 vCPUs (AMD EPYC).", "r²SCAN relaxation of the glass in our DFT code, 6 runs (99 atoms): 121 to 336 s each on 16 vCPUs (AMD EPYC, Intel Xeon).", "levels of the glass in our DFT code, once with HSE06 and twice with dielectric-dependent PBE0, 6 runs (99 atoms): 197 to 767 s each on 16 vCPUs (AMD EPYC, Intel Xeon).", "melt and quench of the insulator on the channel with PET-MAD, 10 runs (287 atoms): 859 to 2,000 s each on 16 vCPUs (AMD EPYC, Intel Xeon).", "r²SCAN relaxation of the stack in our DFT code, 10 runs (377 atoms): 502 to 1,003 s each on 16 vCPUs (AMD EPYC, Intel Xeon)."]}